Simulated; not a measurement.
{"material": "amorphous Er₀.₆Nb₀.₄O₁.₉ on GaN", "family": "amorphous insulators on GaN and silicon carbide", "design": {"channel": "GaN", "host": "Er", "guest": "Nb", "share": 0.4, "nitrogen": 0}, "what": "one periodic stack of amorphous Er₀.₆Nb₀.₄O₁.₉ and GaN(0001), with two interfaces", "formula": "Er22Ga120Nb14H18N120O77", "method": "Quenched from the melt with the learned potential PET-MAD, and partly relaxed in r²SCAN (our DFT code) with the channel's inner planes held. The barriers use this stack's line-up, HSE06 edges for the channel, and dielectric-dependent PBE0 edges for the vibrating glass. The channel is two mirrored halves, whose backs are capped with hydrogen and face each other across a gap.", "check_against_measurements": {"summary": "Barriers for holes were compared with 18 photoemission values from three groups, mostly of simple oxides on GaN. A change of insulator within one group's values was 0.63 eV off, against 1.03 eV for predicting no change, but among the metal oxides alone it was hardly better than predicting no change. Barriers for electrons failed the same check (1.6 eV off, no better than no change), and oxynitrides, the interface's own dipole and the other properties are unchecked.", "properties": {"barrier for holes": {"bar": "missed, with an error in a change of 0.63 eV, where 0.5 was allowed and predicting no change gives 1.03", "least_change_taken_as_resolved": "0.65 eV"}}, "failed": {"barrier for electrons": "an error in a change of 1.63 eV, against a bar of 0.50 and 1.60 for predicting no change"}}, "known_limit": "Against 12 measured cases on GaN and SiC, ten of this method's conduction edges were within about 0.8 eV, as often high as low. MgO's was about 3 eV too low, and that of an oxide of Al and Ti 1.5 eV too high. So a change in the barrier for electrons between insulators was no better than predicting none. Where our DFT code holds a lanthanide's 4f shell in the core, it uses pslibrary's PAW files with an added f projector. That projector was set by agreement with VASP, so a repeat in VASP isn't wholly independent.", "caveats": ["The learned potential treated Er as Y. DFT has Er with its 4f shell in the core, so the edges leave out any 4f levels.", "By our own rule, a cell is partly crystallised if its cations' strongest Bragg peak is over half a perfect crystal's. Glassy ones have 0.15 to 0.4 of it, and some lie between.", "The hybrid's gaps of these glasses can miss those of real films by about 2 eV either way. Silica's is 9.9 eV against a measured 8.9 (Afanas'ev and Stesmans, 2000), and MgO's barriers on GaN are 2.3 eV for holes and 0.1 for electrons, against a measured 1.2 and 2.8 (Supardan and colleagues, 2019)."], "quench_ps": 13.8, "partly_crystallised": false, "strongest_bragg_peak_of_the_cations": 0.294, "barriers_ev": {"electrons": 1.575, "holes": 0.641}, "r2scan_gap_at_one_k_point_ev": 2.362, "largest_force_left_ev_angstrom": 0.033, "structure_from_learned_potential": {"lattice_angstrom": [[9.567, 5.524, 0.0], [-9.567, 5.524, 0.0], [0.0, 0.0, 47.963]], "sites_fractional": [["Ga", 0.9969, 0.5027, 0.5857], ["Ga", 0.1658, 0.8346, 0.5863], ["Ga", 0.9978, 0.0011, 0.5862], ["Ga", 0.1666, 0.3387, 0.5836], ["Ga", 0.3328, 0.668, 0.5833], ["Ga", 0.3318, 0.1685, 0.5832], ["Ga", 0.5021, 0.5034, 0.5828], ["Ga", 0.6648, 0.8366, 0.5854], ["Ga", 0.4987, 0.0024, 0.5827], ["Ga", 0.6657, 0.3347, 0.5846], ["Ga", 0.8344, 0.6675, 0.5856], ["Ga", 0.835, 0.1692, 0.5843], ["N", 0.1645, 0.6672, 0.5718], ["N", 0.3319, 0.0021, 0.5711], ["N", 0.1634, 0.1687, 0.5716], ["N", 0.334, 0.5025, 0.5706], ["N", 0.4989, 0.8354, 0.5708], ["N", 0.5005, 0.3342, 0.5709], ["N", 0.6691, 0.671, 0.572], ["N", 0.8324, 0.0011, 0.5717], ["N", 0.6681, 0.1693, 0.5716], ["N", 0.8311, 0.5007, 0.5714], ["N", 0.9985, 0.8353, 0.5722], ["N", 0.0005, 0.3384, 0.5715], ["Ga", 0.1659, 0.6668, 0.5311], ["Ga", 0.3325, 0.9996, 0.5306], ["Ga", 0.1655, 0.1664, 0.5308], ["Ga", 0.3333, 0.5003, 0.5302], ["Ga", 0.5003, 0.8334, 0.5304], ["Ga", 0.5004, 0.3332, 0.5304], ["Ga", 0.6679, 0.6679, 0.531], ["Ga", 0.8335, 0.9998, 0.5311], ["Ga", 0.6673, 0.1673, 0.5307], ["Ga", 0.8333, 0.5003, 0.5309], ["Ga", 0.9998, 0.8337, 0.5315], ["Ga", 0.0001, 0.3344, 0.5308], ["N", 0.0, 0.5, 0.5175], ["N", 0.1667, 0.8333, 0.5175], ["N", 0.0, 0.0, 0.5175], ["N", 0.1667, 0.3333, 0.5175], ["N", 0.3333, 0.6667, 0.5175], ["N", 0.3333, 0.1667, 0.5175], ["N", 0.5, 0.5, 0.5175], ["N", 0.6667, 0.8333, 0.5175], ["N", 0.5, 0.0, 0.5175], ["N", 0.6667, 0.3333, 0.5175], ["N", 0.8333, 0.6667, 0.5175], ["N", 0.8333, 0.1667, 0.5175], ["Ga", 0.0, 0.5, 0.4767], ["Ga", 0.1667, 0.8333, 0.4767], ["Ga", 0.0, 0.0, 0.4767], ["Ga", 0.1667, 0.3333, 0.4767], ["Ga", 0.3333, 0.6667, 0.4767], ["Ga", 0.3333, 0.1667, 0.4767], ["Ga", 0.5, 0.5, 0.4767], ["Ga", 0.6667, 0.8333, 0.4767], ["Ga", 0.5, 0.0, 0.4767], ["Ga", 0.6667, 0.3333, 0.4767], ["Ga", 0.8333, 0.6667, 0.4767], ["Ga", 0.8333, 0.1667, 0.4767], ["N", 0.1667, 0.6667, 0.4633], ["N", 0.3333, 1.0, 0.4633], ["N", 0.1667, 0.1667, 0.4633], ["N", 0.3333, 0.5, 0.4633], ["N", 0.5, 0.8333, 0.4633], ["N", 0.5, 0.3333, 0.4633], ["N", 0.6667, 0.6667, 0.4633], ["N", 0.8333, 1.0, 0.4633], ["N", 0.6667, 0.1667, 0.4633], ["N", 0.8333, 0.5, 0.4633], ["N", 0.0, 0.8333, 0.4633], ["N", 1.0, 0.3333, 0.4633], ["Ga", 0.1667, 0.6667, 0.4225], ["Ga", 0.3333, 1.0, 0.4225], ["Ga", 0.1667, 0.1667, 0.4225], ["Ga", 0.3333, 0.5, 0.4225], ["Ga", 0.5, 0.8333, 0.4225], ["Ga", 0.5, 0.3333, 0.4225], ["Ga", 0.6667, 0.6667, 0.4225], ["Ga", 0.8333, 1.0, 0.4225], ["Ga", 0.6667, 0.1667, 0.4225], ["Ga", 0.8333, 0.5, 0.4225], ["Ga", 0.0, 0.8333, 0.4225], ["Ga", 1.0, 0.3333, 0.4225], ["N", 0.0, 0.5, 0.4092], ["N", 0.1667, 0.8333, 0.4092], ["N", 0.0, 0.0, 0.4092], ["N", 0.1667, 0.3333, 0.4092], ["N", 0.3333, 0.6667, 0.4092], ["N", 0.3333, 0.1667, 0.4092], ["N", 0.5, 0.5, 0.4092], ["N", 0.6667, 0.8333, 0.4092], ["N", 0.5, 0.0, 0.4092], ["N", 0.6667, 0.3333, 0.4092], ["N", 0.8333, 0.6667, 0.4092], ["N", 0.8333, 0.1667, 0.4092], ["Ga", 0.0, 0.5, 0.3684], ["Ga", 0.1667, 0.8333, 0.3684], ["Ga", 0.0, 0.0, 0.3684], ["Ga", 0.1667, 0.3333, 0.3684], ["Ga", 0.3333, 0.6667, 0.3684], ["Ga", 0.3333, 0.1667, 0.3684], ["Ga", 0.5, 0.5, 0.3684], ["Ga", 0.6667, 0.8333, 0.3684], ["Ga", 0.5, 0.0, 0.3684], ["Ga", 0.6667, 0.3333, 0.3684], ["Ga", 0.8333, 0.6667, 0.3684], ["Ga", 0.8333, 0.1667, 0.3684], ["N", 0.1667, 0.6667, 0.355], ["N", 0.3333, 1.0, 0.355], ["N", 0.1667, 0.1667, 0.355], ["N", 0.3333, 0.5, 0.355], ["N", 0.5, 0.8333, 0.355], ["N", 0.5, 0.3333, 0.355], ["N", 0.6667, 0.6667, 0.355], ["N", 0.8333, 1.0, 0.355], ["N", 0.6667, 0.1667, 0.355], ["N", 0.8333, 0.5, 0.355], ["N", 0.0, 0.8333, 0.355], ["N", 1.0, 0.3333, 0.355], ["H", 0.3333, 1.0, 0.3338], ["H", 0.1667, 0.1667, 0.3338], ["H", 0.3333, 0.5, 0.3338], ["H", 0.5, 0.8333, 0.3338], ["H", 0.6667, 0.6667, 0.3338], ["H", 0.6667, 0.1667, 0.3338], ["H", 0.8333, 0.5, 0.3338], ["H", 0.0, 0.8333, 0.3338], ["H", 1.0, 0.3333, 0.3338], ["Ga", 0.0018, 0.4999, 0.0069], ["Ga", 0.1697, 0.8394, 0.998], ["Ga", 0.0009, 0.9992, 0.9988], ["Ga", 0.173, 0.3351, 0.9989], ["Ga", 0.3382, 0.6654, 0.9995], ["Ga", 0.3364, 0.1681, 0.9998], ["Ga", 0.5089, 0.5043, 0.0], ["Ga", 0.6699, 0.8368, 0.0008], ["Ga", 0.5017, 0.0021, 0.0007], ["Ga", 0.6677, 0.3359, 0.9991], ["Ga", 0.838, 0.668, 0.9992], ["Ga", 0.834, 0.1653, 0.0012], ["N", 0.1703, 0.6699, 0.0116], ["N", 0.3343, 0.0004, 0.0136], ["N", 0.1686, 0.1669, 0.0127], ["N", 0.3388, 0.5007, 0.0131], ["N", 0.4997, 0.834, 0.0139], ["N", 0.5025, 0.335, 0.0133], ["N", 0.6734, 0.6706, 0.0134], ["N", 0.8366, 0.0008, 0.0141], ["N", 0.6679, 0.1699, 0.0133], ["N", 0.8349, 0.5003, 0.0139], ["N", 0.0029, 0.8334, 0.0129], ["N", 0.0054, 0.3345, 0.0137], ["Ga", 0.1693, 0.6696, 0.0542], ["Ga", 0.3334, 0.0002, 0.054], ["Ga", 0.1668, 0.1663, 0.0535], ["Ga", 0.3342, 0.4998, 0.0538], ["Ga", 0.5002, 0.8337, 0.0542], ["Ga", 0.5, 0.3333, 0.054], ["Ga", 0.6676, 0.6674, 0.054], ["Ga", 0.834, 0.9996, 0.0543], ["Ga", 0.6665, 0.1672, 0.054], ["Ga", 0.8316, 0.5, 0.0549], ["Ga", 0.0005, 0.8337, 0.0535], ["Ga", 0.001, 0.3318, 0.0549], ["N", 0.0, 0.5, 0.0675], ["N", 0.1667, 0.8333, 0.0675], ["N", 0.0, 0.0, 0.0675], ["N", 0.1667, 0.3333, 0.0675], ["N", 0.3333, 0.6667, 0.0675], ["N", 0.3333, 0.1667, 0.0675], ["N", 0.5, 0.5, 0.0675], ["N", 0.6667, 0.8333, 0.0675], ["N", 0.5, 0.0, 0.0675], ["N", 0.6667, 0.3333, 0.0675], ["N", 0.8333, 0.6667, 0.0675], ["N", 0.8333, 0.1667, 0.0675], ["Ga", 0.0, 0.5, 0.1083], ["Ga", 0.1667, 0.8333, 0.1083], ["Ga", 0.0, 0.0, 0.1083], ["Ga", 0.1667, 0.3333, 0.1083], ["Ga", 0.3333, 0.6667, 0.1083], ["Ga", 0.3333, 0.1667, 0.1083], ["Ga", 0.5, 0.5, 0.1083], ["Ga", 0.6667, 0.8333, 0.1083], ["Ga", 0.5, 0.0, 0.1083], ["Ga", 0.6667, 0.3333, 0.1083], ["Ga", 0.8333, 0.6667, 0.1083], ["Ga", 0.8333, 0.1667, 0.1083], ["N", 0.1667, 0.6667, 0.1216], ["N", 0.3333, 1.0, 0.1216], ["N", 0.1667, 0.1667, 0.1216], ["N", 0.3333, 0.5, 0.1216], ["N", 0.5, 0.8333, 0.1216], ["N", 0.5, 0.3333, 0.1216], ["N", 0.6667, 0.6667, 0.1216], ["N", 0.8333, 1.0, 0.1216], ["N", 0.6667, 0.1667, 0.1216], ["N", 0.8333, 0.5, 0.1216], ["N", 0.0, 0.8333, 0.1216], ["N", 1.0, 0.3333, 0.1216], ["Ga", 0.1667, 0.6667, 0.1624], ["Ga", 0.3333, 1.0, 0.1624], ["Ga", 0.1667, 0.1667, 0.1624], ["Ga", 0.3333, 0.5, 0.1624], ["Ga", 0.5, 0.8333, 0.1624], ["Ga", 0.5, 0.3333, 0.1624], ["Ga", 0.6667, 0.6667, 0.1624], ["Ga", 0.8333, 1.0, 0.1624], ["Ga", 0.6667, 0.1667, 0.1624], ["Ga", 0.8333, 0.5, 0.1624], ["Ga", 0.0, 0.8333, 0.1624], ["Ga", 1.0, 0.3333, 0.1624], ["N", 0.0, 0.5, 0.1758], ["N", 0.1667, 0.8333, 0.1758], ["N", 0.0, 0.0, 0.1758], ["N", 0.1667, 0.3333, 0.1758], ["N", 0.3333, 0.6667, 0.1758], ["N", 0.3333, 0.1667, 0.1758], ["N", 0.5, 0.5, 0.1758], ["N", 0.6667, 0.8333, 0.1758], ["N", 0.5, 0.0, 0.1758], ["N", 0.6667, 0.3333, 0.1758], ["N", 0.8333, 0.6667, 0.1758], ["N", 0.8333, 0.1667, 0.1758], ["Ga", 0.0, 0.5, 0.2166], ["Ga", 0.1667, 0.8333, 0.2166], ["Ga", 0.0, 0.0, 0.2166], ["Ga", 0.1667, 0.3333, 0.2166], ["Ga", 0.3333, 0.6667, 0.2166], ["Ga", 0.3333, 0.1667, 0.2166], ["Ga", 0.5, 0.5, 0.2166], ["Ga", 0.6667, 0.8333, 0.2166], ["Ga", 0.5, 0.0, 0.2166], ["Ga", 0.6667, 0.3333, 0.2166], ["Ga", 0.8333, 0.6667, 0.2166], ["Ga", 0.8333, 0.1667, 0.2166], ["N", 0.1667, 0.6667, 0.2299], ["N", 0.3333, 1.0, 0.2299], ["N", 0.1667, 0.1667, 0.2299], ["N", 0.3333, 0.5, 0.2299], ["N", 0.5, 0.8333, 0.2299], ["N", 0.5, 0.3333, 0.2299], ["N", 0.6667, 0.6667, 0.2299], ["N", 0.8333, 1.0, 0.2299], ["N", 0.6667, 0.1667, 0.2299], ["N", 0.8333, 0.5, 0.2299], ["N", 0.0, 0.8333, 0.2299], ["N", 1.0, 0.3333, 0.2299], ["H", 0.3333, 1.0, 0.2512], ["H", 0.1667, 0.1667, 0.2512], ["H", 0.3333, 0.5, 0.2512], ["H", 0.5, 0.8333, 0.2512], ["H", 0.6667, 0.6667, 0.2512], ["H", 0.6667, 0.1667, 0.2512], ["H", 0.8333, 0.5, 0.2512], ["H", 0.0, 0.8333, 0.2512], ["H", 1.0, 0.3333, 0.2512], ["O", 0.4605, 0.2222, 0.7813], ["O", 0.7981, 0.4714, 0.8016], ["Er", 0.6822, 0.2955, 0.7725], ["Er", 0.1823, 0.991, 0.6522], ["O", 0.0275, 0.3224, 0.6726], ["Er", 0.4781, 0.9617, 0.8815], ["O", 0.3534, 0.1555, 0.9616], ["O", 0.5211, 0.5406, 0.724], ["O", 0.5624, 0.1492, 0.8539], ["O", 0.7526, 0.7938, 0.7022], ["O", 0.7238, 0.1509, 0.7328], ["Nb", 0.4569, 0.6416, 0.7055], ["O", 0.0304, 0.6966, 0.8951], ["O", 0.9789, 0.5049, 0.6243], ["O", 0.3239, 0.7875, 0.6669], ["O", 0.8411, 0.1749, 0.9639], ["O", 0.9947, 0.0102, 0.625], ["O", 0.4823, 0.4824, 0.6208], ["O", 0.4938, 0.1345, 0.9113], ["Er", 0.2512, 0.1481, 0.7645], ["O", 0.6789, 0.5189, 0.85], ["O", 0.8018, 0.7469, 0.8017], ["O", 0.7457, 0.4147, 0.9084], ["O", 0.3556, 0.8573, 0.9197], ["O", 0.2876, 0.8992, 0.8531], ["Er", 0.7773, 0.7862, 0.6555], ["O", 0.7636, 0.6872, 0.9144], ["Er", 0.7373, 0.5941, 0.7192], ["Er", 0.8018, 0.0778, 0.7723], ["Nb", 0.6837, 0.5157, 0.935], ["O", 0.0608, 0.1119, 0.8527], ["O", 0.3362, 0.1939, 0.8628], ["O", 0.4975, 0.6998, 0.9131], ["Er", 0.005, 0.4712, 0.8162], ["Nb", 0.9609, 0.9196, 0.7155], ["O", 0.8509, 0.0262, 0.6722], ["O", 0.9516, 0.7994, 0.8505], ["O", 0.5024, 0.7958, 0.7263], ["Er", 0.4047, 0.087, 0.8192], ["Er", 0.3623, 0.4757, 0.9335], ["O", 0.9406, 0.7739, 0.7357], ["O", 0.3518, 0.6572, 0.9609], ["O", 0.642, 0.9791, 0.9164], ["Nb", 0.8187, 0.6255, 0.824], ["O", 0.6461, 0.8352, 0.6235], ["Er", 0.9883, 0.9683, 0.817], ["Er", 0.1533, 0.5624, 0.6566], ["O", 0.1457, 0.0815, 0.7214], ["O", 0.3852, 0.4177, 0.6754], ["Er", 0.5612, 0.3277, 0.8773], ["Nb", 0.823, 0.4975, 0.6495], ["Er", 0.7258, 0.8561, 0.894], ["Nb", 0.3378, 0.0168, 0.9371], ["Nb", 0.4966, 0.8223, 0.9404], ["O", 0.8264, 0.6462, 0.6243], ["Nb", 0.9768, 0.1615, 0.6489], ["Er", 0.6886, 0.9685, 0.7073], ["Er", 0.7059, 0.202, 0.9348], ["O", 0.9928, 0.8756, 0.6777], ["Nb", 0.1038, 0.7509, 0.8588], ["O", 0.8443, 0.651, 0.9611], ["Er", 0.988, 0.8344, 0.931], ["O", 0.4954, 0.0005, 0.9616], ["O", 0.638, 0.9275, 0.8623], ["O", 0.7321, 0.5666, 0.6726], ["O", 0.3265, 0.1829, 0.6219], ["O", 0.1707, 0.8471, 0.6233], ["O", 0.8253, 0.017, 0.8121], ["O", 0.9567, 0.9963, 0.9042], ["O", 0.1961, 0.2844, 0.9046], ["O", 0.0611, 0.1593, 0.7808], ["O", 0.7685, 0.4312, 0.7349], ["Er", 0.1926, 0.3083, 0.7043], ["O", 0.9058, 0.2744, 0.9123], ["O", 0.0463, 0.3478, 0.731], ["O", 0.5368, 0.5134, 0.9616], ["O", 0.6665, 0.3279, 0.6239], ["O", 0.121, 0.5882, 0.8578], ["O", 0.6436, 0.843, 0.9634], ["O", 0.2657, 0.5455, 0.6976], ["O", 0.1853, 0.4893, 0.7922], ["O", 0.7315, 0.3079, 0.672], ["O", 0.2677, 0.3451, 0.7492], ["O", 0.1978, 0.0167, 0.801], ["O", 0.516, 0.4328, 0.9118], ["O", 0.88, 0.3375, 0.8499], ["Er", 0.9483, 0.4502, 0.8887], ["Nb", 0.3343, 0.3434, 0.6406], ["O", 0.5048, 0.0059, 0.6218], ["O", 0.6285, 0.1053, 0.7976], ["O", 0.546, 0.7419, 0.6707], ["O", 0.5969, 0.0162, 0.6693], ["O", 0.2015, 0.0057, 0.9096], ["Nb", 0.1679, 0.1328, 0.883], ["Er", 0.7407, 0.1187, 0.8372], ["Er", 0.0012, 0.1715, 0.9367], ["O", 0.6823, 0.3604, 0.9609], ["O", 0.9148, 0.3029, 0.7813], ["O", 0.8633, 0.1801, 0.6223], ["O", 0.0228, 0.6741, 0.8209], ["O", 0.1782, 0.8651, 0.9594], ["O", 0.1814, 0.3582, 0.6235], ["Er", 0.8694, 0.3475, 0.7103], ["O", 0.8686, 0.0056, 0.7347], ["O", 0.182, 0.3397, 0.9607], ["O", 0.16, 0.1823, 0.6637], ["Nb", 0.1116, 0.3432, 0.7679], ["Nb", 0.5779, 0.1607, 0.6521], ["Nb", 0.4749, 0.8331, 0.645], ["O", 0.4208, 0.1361, 0.6673], ["O", 0.991, 0.9915, 0.9609], ["O", 0.3408, 0.6773, 0.6221], ["O", 0.9647, 0.5464, 0.6767]]}, "structure_after_r2scan": {"lattice_angstrom": [[9.567, 5.524, 0.0], [-9.567, 5.524, 0.0], [0.0, 0.0, 47.963]], "sites_fractional": [["Ga", 0.9971, 0.5003, 0.5861], ["Ga", 0.1654, 0.8322, 0.5868], ["Ga", 0.9977, 0.9984, 0.5864], ["Ga", 0.1661, 0.3361, 0.5845], ["Ga", 0.3316, 0.6649, 0.5835], ["Ga", 0.3312, 0.1658, 0.5837], ["Ga", 0.5006, 0.5001, 0.5835], ["Ga", 0.6647, 0.8329, 0.586], ["Ga", 0.498, 0.9982, 0.5833], ["Ga", 0.6648, 0.3307, 0.5852], ["Ga", 0.8334, 0.6631, 0.5864], ["Ga", 0.8344, 0.166, 0.5849], ["N", 0.1638, 0.6651, 0.572], ["N", 0.3321, 0.9999, 0.5714], ["N", 0.1634, 0.1669, 0.5719], ["N", 0.333, 0.4993, 0.5709], ["N", 0.4989, 0.8322, 0.5711], ["N", 0.5002, 0.3318, 0.5713], ["N", 0.6682, 0.6671, 0.5723], ["N", 0.8319, 0.9983, 0.572], ["N", 0.6673, 0.1657, 0.5719], ["N", 0.8306, 0.497, 0.5719], ["N", 0.9974, 0.832, 0.5726], ["N", 0.9999, 0.3354, 0.572], ["Ga", 0.1658, 0.6666, 0.5313], ["Ga", 0.3326, 0.9995, 0.5309], ["Ga", 0.1656, 0.1664, 0.5311], ["Ga", 0.3331, 0.4998, 0.5304], ["Ga", 0.5004, 0.8331, 0.5307], ["Ga", 0.5004, 0.333, 0.5307], ["Ga", 0.6678, 0.6674, 0.5313], ["Ga", 0.8333, 0.9995, 0.5313], ["Ga", 0.6672, 0.1669, 0.531], ["Ga", 0.8332, 0.5, 0.5312], ["Ga", 0.9995, 0.8332, 0.5317], ["Ga", 0.0001, 0.3342, 0.5311], ["N", 0.0, 0.5, 0.5175], ["N", 0.1667, 0.8333, 0.5175], ["N", 0.0, 0.0, 0.5175], ["N", 0.1667, 0.3333, 0.5175], ["N", 0.3333, 0.6667, 0.5175], ["N", 0.3333, 0.1667, 0.5175], ["N", 0.5, 0.5, 0.5175], ["N", 0.6667, 0.8333, 0.5175], ["N", 0.5, 0.0, 0.5175], ["N", 0.6667, 0.3333, 0.5175], ["N", 0.8333, 0.6667, 0.5175], ["N", 0.8333, 0.1667, 0.5175], ["Ga", 0.0, 0.5, 0.4767], ["Ga", 0.1667, 0.8333, 0.4767], ["Ga", 0.0, 0.0, 0.4767], ["Ga", 0.1667, 0.3333, 0.4767], ["Ga", 0.3333, 0.6667, 0.4767], ["Ga", 0.3333, 0.1667, 0.4767], ["Ga", 0.5, 0.5, 0.4767], ["Ga", 0.6667, 0.8333, 0.4767], ["Ga", 0.5, 0.0, 0.4767], ["Ga", 0.6667, 0.3333, 0.4767], ["Ga", 0.8333, 0.6667, 0.4767], ["Ga", 0.8333, 0.1667, 0.4767], ["N", 0.1667, 0.6667, 0.4633], ["N", 0.3333, 1.0, 0.4633], ["N", 0.1667, 0.1667, 0.4633], ["N", 0.3333, 0.5, 0.4633], ["N", 0.5, 0.8333, 0.4633], ["N", 0.5, 0.3333, 0.4633], ["N", 0.6667, 0.6667, 0.4633], ["N", 0.8333, 1.0, 0.4633], ["N", 0.6667, 0.1667, 0.4633], ["N", 0.8333, 0.5, 0.4633], ["N", 0.0, 0.8333, 0.4633], ["N", 1.0, 0.3333, 0.4633], ["Ga", 0.1667, 0.6667, 0.4225], ["Ga", 0.3333, 1.0, 0.4225], ["Ga", 0.1667, 0.1667, 0.4225], ["Ga", 0.3333, 0.5, 0.4225], ["Ga", 0.5, 0.8333, 0.4225], ["Ga", 0.5, 0.3333, 0.4225], ["Ga", 0.6667, 0.6667, 0.4225], ["Ga", 0.8333, 1.0, 0.4225], ["Ga", 0.6667, 0.1667, 0.4225], ["Ga", 0.8333, 0.5, 0.4225], ["Ga", 0.0, 0.8333, 0.4225], ["Ga", 1.0, 0.3333, 0.4225], ["N", 0.0, 0.5, 0.4092], ["N", 0.1667, 0.8333, 0.4092], ["N", 0.0, 0.0, 0.4092], ["N", 0.1667, 0.3333, 0.4092], ["N", 0.3333, 0.6667, 0.4092], ["N", 0.3333, 0.1667, 0.4092], ["N", 0.5, 0.5, 0.4092], ["N", 0.6667, 0.8333, 0.4092], ["N", 0.5, 0.0, 0.4092], ["N", 0.6667, 0.3333, 0.4092], ["N", 0.8333, 0.6667, 0.4092], ["N", 0.8333, 0.1667, 0.4092], ["Ga", 0.0, 0.5, 0.3684], ["Ga", 0.1667, 0.8333, 0.3684], ["Ga", 0.0, 0.0, 0.3684], ["Ga", 0.1667, 0.3333, 0.3684], ["Ga", 0.3333, 0.6667, 0.3684], ["Ga", 0.3333, 0.1667, 0.3684], ["Ga", 0.5, 0.5, 0.3684], ["Ga", 0.6667, 0.8333, 0.3684], ["Ga", 0.5, 0.0, 0.3684], ["Ga", 0.6667, 0.3333, 0.3684], ["Ga", 0.8333, 0.6667, 0.3684], ["Ga", 0.8333, 0.1667, 0.3684], ["N", 0.1667, 0.6667, 0.355], ["N", 0.3333, 1.0, 0.355], ["N", 0.1667, 0.1667, 0.355], ["N", 0.3333, 0.5, 0.355], ["N", 0.5, 0.8333, 0.355], ["N", 0.5, 0.3333, 0.355], ["N", 0.6667, 0.6667, 0.355], ["N", 0.8333, 1.0, 0.355], ["N", 0.6667, 0.1667, 0.355], ["N", 0.8333, 0.5, 0.355], ["N", 0.0, 0.8333, 0.355], ["N", 1.0, 0.3333, 0.355], ["H", 0.3333, 1.0, 0.3338], ["H", 0.1667, 0.1667, 0.3338], ["H", 0.3333, 0.5, 0.3338], ["H", 0.5, 0.8333, 0.3338], ["H", 0.6667, 0.6667, 0.3338], ["H", 0.6667, 0.1667, 0.3338], ["H", 0.8333, 0.5, 0.3338], ["H", 0.0, 0.8333, 0.3338], ["H", 1.0, 0.3333, 0.3338], ["Ga", 0.9997, 0.4985, 0.0064], ["Ga", 0.1665, 0.8375, 0.9978], ["Ga", 0.9985, 0.9979, 0.9987], ["Ga", 0.1706, 0.3333, 0.9985], ["Ga", 0.3355, 0.6634, 0.9994], ["Ga", 0.3345, 0.1663, 0.9996], ["Ga", 0.5059, 0.5021, 0.9994], ["Ga", 0.667, 0.8352, 0.0005], ["Ga", 0.4985, 0.9997, 0.0004], ["Ga", 0.6658, 0.3343, 0.9986], ["Ga", 0.835, 0.6663, 0.9986], ["Ga", 0.8308, 0.1636, 0.0009], ["N", 0.1683, 0.6687, 0.0117], ["N", 0.3317, 0.9986, 0.0135], ["N", 0.1671, 0.1655, 0.0126], ["N", 0.3367, 0.4989, 0.013], ["N", 0.4973, 0.8324, 0.0138], ["N", 0.5007, 0.3336, 0.013], ["N", 0.6704, 0.6686, 0.013], ["N", 0.8338, 0.9992, 0.014], ["N", 0.6649, 0.168, 0.0132], ["N", 0.8328, 0.499, 0.0136], ["N", 0.0001, 0.8315, 0.0128], ["N", 0.003, 0.3329, 0.0135], ["Ga", 0.169, 0.6695, 0.054], ["Ga", 0.3331, 1.0, 0.0538], ["Ga", 0.1667, 0.1661, 0.0533], ["Ga", 0.3341, 0.4995, 0.0536], ["Ga", 0.4999, 0.8336, 0.0541], ["Ga", 0.4997, 0.3332, 0.0536], ["Ga", 0.6672, 0.6671, 0.0537], ["Ga", 0.8337, 0.9993, 0.0541], ["Ga", 0.6659, 0.167, 0.0538], ["Ga", 0.8313, 0.4999, 0.0545], ["Ga", 1.0, 0.8333, 0.0534], ["Ga", 0.0008, 0.3316, 0.0546], ["N", 0.0, 0.5, 0.0675], ["N", 0.1667, 0.8333, 0.0675], ["N", 0.0, 0.0, 0.0675], ["N", 0.1667, 0.3333, 0.0675], ["N", 0.3333, 0.6667, 0.0675], ["N", 0.3333, 0.1667, 0.0675], ["N", 0.5, 0.5, 0.0675], ["N", 0.6667, 0.8333, 0.0675], ["N", 0.5, 0.0, 0.0675], ["N", 0.6667, 0.3333, 0.0675], ["N", 0.8333, 0.6667, 0.0675], ["N", 0.8333, 0.1667, 0.0675], ["Ga", 0.0, 0.5, 0.1083], ["Ga", 0.1667, 0.8333, 0.1083], ["Ga", 0.0, 0.0, 0.1083], ["Ga", 0.1667, 0.3333, 0.1083], ["Ga", 0.3333, 0.6667, 0.1083], ["Ga", 0.3333, 0.1667, 0.1083], ["Ga", 0.5, 0.5, 0.1083], ["Ga", 0.6667, 0.8333, 0.1083], ["Ga", 0.5, 0.0, 0.1083], ["Ga", 0.6667, 0.3333, 0.1083], ["Ga", 0.8333, 0.6667, 0.1083], ["Ga", 0.8333, 0.1667, 0.1083], ["N", 0.1667, 0.6667, 0.1216], ["N", 0.3333, 1.0, 0.1216], ["N", 0.1667, 0.1667, 0.1216], ["N", 0.3333, 0.5, 0.1216], ["N", 0.5, 0.8333, 0.1216], ["N", 0.5, 0.3333, 0.1216], ["N", 0.6667, 0.6667, 0.1216], ["N", 0.8333, 1.0, 0.1216], ["N", 0.6667, 0.1667, 0.1216], ["N", 0.8333, 0.5, 0.1216], ["N", 0.0, 0.8333, 0.1216], ["N", 1.0, 0.3333, 0.1216], ["Ga", 0.1667, 0.6667, 0.1624], ["Ga", 0.3333, 1.0, 0.1624], ["Ga", 0.1667, 0.1667, 0.1624], ["Ga", 0.3333, 0.5, 0.1624], ["Ga", 0.5, 0.8333, 0.1624], ["Ga", 0.5, 0.3333, 0.1624], ["Ga", 0.6667, 0.6667, 0.1624], ["Ga", 0.8333, 1.0, 0.1624], ["Ga", 0.6667, 0.1667, 0.1624], ["Ga", 0.8333, 0.5, 0.1624], ["Ga", 0.0, 0.8333, 0.1624], ["Ga", 1.0, 0.3333, 0.1624], ["N", 0.0, 0.5, 0.1758], ["N", 0.1667, 0.8333, 0.1758], ["N", 0.0, 0.0, 0.1758], ["N", 0.1667, 0.3333, 0.1758], ["N", 0.3333, 0.6667, 0.1758], ["N", 0.3333, 0.1667, 0.1758], ["N", 0.5, 0.5, 0.1758], ["N", 0.6667, 0.8333, 0.1758], ["N", 0.5, 0.0, 0.1758], ["N", 0.6667, 0.3333, 0.1758], ["N", 0.8333, 0.6667, 0.1758], ["N", 0.8333, 0.1667, 0.1758], ["Ga", 0.0, 0.5, 0.2166], ["Ga", 0.1667, 0.8333, 0.2166], ["Ga", 0.0, 0.0, 0.2166], ["Ga", 0.1667, 0.3333, 0.2166], ["Ga", 0.3333, 0.6667, 0.2166], ["Ga", 0.3333, 0.1667, 0.2166], ["Ga", 0.5, 0.5, 0.2166], ["Ga", 0.6667, 0.8333, 0.2166], ["Ga", 0.5, 0.0, 0.2166], ["Ga", 0.6667, 0.3333, 0.2166], ["Ga", 0.8333, 0.6667, 0.2166], ["Ga", 0.8333, 0.1667, 0.2166], ["N", 0.1667, 0.6667, 0.2299], ["N", 0.3333, 1.0, 0.2299], ["N", 0.1667, 0.1667, 0.2299], ["N", 0.3333, 0.5, 0.2299], ["N", 0.5, 0.8333, 0.2299], ["N", 0.5, 0.3333, 0.2299], ["N", 0.6667, 0.6667, 0.2299], ["N", 0.8333, 1.0, 0.2299], ["N", 0.6667, 0.1667, 0.2299], ["N", 0.8333, 0.5, 0.2299], ["N", 0.0, 0.8333, 0.2299], ["N", 1.0, 0.3333, 0.2299], ["H", 0.3333, 1.0, 0.2512], ["H", 0.1667, 0.1667, 0.2512], ["H", 0.3333, 0.5, 0.2512], ["H", 0.5, 0.8333, 0.2512], ["H", 0.6667, 0.6667, 0.2512], ["H", 0.6667, 0.1667, 0.2512], ["H", 0.8333, 0.5, 0.2512], ["H", 0.0, 0.8333, 0.2512], ["H", 1.0, 0.3333, 0.2512], ["O", 0.4551, 0.1934, 0.7784], ["O", 0.7852, 0.4463, 0.7995], ["Er", 0.6768, 0.2716, 0.7702], ["Er", 0.1767, 0.9862, 0.6521], ["O", 0.0231, 0.3098, 0.6737], ["Er", 0.467, 0.9564, 0.881], ["O", 0.3482, 0.1489, 0.9615], ["O", 0.5227, 0.529, 0.7242], ["O", 0.5426, 0.1334, 0.8512], ["O", 0.7496, 0.7776, 0.7017], ["O", 0.7191, 0.1323, 0.7329], ["Nb", 0.4537, 0.6237, 0.7048], ["O", 0.0209, 0.684, 0.8938], ["O", 0.9803, 0.4984, 0.6249], ["O", 0.324, 0.7618, 0.6686], ["O", 0.8317, 0.1697, 0.9636], ["O", 0.9981, 0.0076, 0.6253], ["O", 0.476, 0.4753, 0.6216], ["O", 0.4866, 0.1268, 0.9106], ["Er", 0.2448, 0.1312, 0.7643], ["O", 0.6824, 0.5024, 0.8493], ["O", 0.8001, 0.7346, 0.8004], ["O", 0.7344, 0.4039, 0.9077], ["O", 0.3477, 0.8512, 0.9193], ["O", 0.2808, 0.8778, 0.8525], ["Er", 0.7751, 0.7709, 0.6559], ["O", 0.7547, 0.6827, 0.9143], ["Er", 0.7353, 0.5776, 0.7189], ["Er", 0.7888, 0.051, 0.7729], ["Nb", 0.6751, 0.5085, 0.9339], ["O", 0.0528, 0.0894, 0.853], ["O", 0.3305, 0.2011, 0.8677], ["O", 0.4908, 0.6925, 0.9132], ["Er", 0.9852, 0.4433, 0.8164], ["Nb", 0.9541, 0.9023, 0.7155], ["O", 0.8489, 0.0153, 0.6733], ["O", 0.9488, 0.7835, 0.848], ["O", 0.501, 0.7792, 0.7255], ["Er", 0.4055, 0.0521, 0.814], ["Er", 0.3546, 0.467, 0.9326], ["O", 0.9361, 0.7547, 0.7347], ["O", 0.3442, 0.6524, 0.9609], ["O", 0.6329, 0.9737, 0.9166], ["Nb", 0.8129, 0.6068, 0.8215], ["O", 0.6473, 0.8249, 0.6241], ["Er", 0.984, 0.9537, 0.8168], ["Er", 0.1483, 0.5439, 0.6577], ["O", 0.1365, 0.0662, 0.7223], ["O", 0.3814, 0.4031, 0.6767], ["Er", 0.5538, 0.3163, 0.8762], ["Nb", 0.821, 0.4832, 0.6497], ["Er", 0.7143, 0.8526, 0.895], ["Nb", 0.3293, 0.0095, 0.9368], ["Nb", 0.4877, 0.8157, 0.9401], ["O", 0.8228, 0.6357, 0.625], ["Nb", 0.9726, 0.1501, 0.6495], ["Er", 0.6851, 0.9515, 0.7076], ["Er", 0.6977, 0.1959, 0.9343], ["O", 0.9894, 0.8657, 0.6771], ["Nb", 0.0936, 0.7316, 0.8576], ["O", 0.837, 0.6479, 0.9606], ["Er", 0.976, 0.8321, 0.9313], ["O", 0.487, 0.9944, 0.9615], ["O", 0.6261, 0.9216, 0.8631], ["O", 0.7339, 0.5549, 0.6732], ["O", 0.3218, 0.1757, 0.6226], ["O", 0.1698, 0.8445, 0.6238], ["O", 0.8185, 0.0016, 0.8132], ["O", 0.9381, 0.9873, 0.906], ["O", 0.1811, 0.2778, 0.906], ["O", 0.0524, 0.1363, 0.7815], ["O", 0.7623, 0.411, 0.7338], ["Er", 0.1846, 0.2939, 0.7053], ["O", 0.8963, 0.2703, 0.913], ["O", 0.0333, 0.323, 0.7315], ["O", 0.5266, 0.5051, 0.9609], ["O", 0.665, 0.3173, 0.6245], ["O", 0.101, 0.5625, 0.8571], ["O", 0.6349, 0.8371, 0.9633], ["O", 0.2599, 0.5248, 0.699], ["O", 0.1651, 0.4597, 0.7937], ["O", 0.7265, 0.2923, 0.6723], ["O", 0.2571, 0.3259, 0.7499], ["O", 0.1952, 0.0019, 0.8007], ["O", 0.5079, 0.4247, 0.9112], ["O", 0.8593, 0.3129, 0.8501], ["Er", 0.9308, 0.4353, 0.8874], ["Nb", 0.3301, 0.3353, 0.6415], ["O", 0.5026, 0.9929, 0.6223], ["O", 0.6131, 0.0748, 0.7963], ["O", 0.5457, 0.7222, 0.67], ["O", 0.5903, 0.9989, 0.6703], ["O", 0.1885, 0.9969, 0.9102], ["Nb", 0.1585, 0.1267, 0.8842], ["Er", 0.7257, 0.0993, 0.8362], ["Er", 0.9919, 0.1682, 0.9368], ["O", 0.6773, 0.3546, 0.9604], ["O", 0.8971, 0.2731, 0.7821], ["O", 0.8589, 0.1698, 0.6231], ["O", 0.0112, 0.6478, 0.8194], ["O", 0.1695, 0.8595, 0.9592], ["O", 0.1763, 0.3512, 0.6247], ["Er", 0.8621, 0.3264, 0.7099], ["O", 0.8556, 0.9791, 0.7361], ["O", 0.176, 0.3351, 0.9605], ["O", 0.1565, 0.1738, 0.6648], ["Nb", 0.0978, 0.3179, 0.7686], ["Nb", 0.5724, 0.1435, 0.6526], ["Nb", 0.473, 0.8164, 0.6456], ["O", 0.4131, 0.1149, 0.6676], ["O", 0.9861, 0.9895, 0.961], ["O", 0.3363, 0.667, 0.6221], ["O", 0.9612, 0.5263, 0.6772]]}, "definitions": "The barrier for holes is the channel's valence edge less the insulator's, and that for electrons is the insulator's conduction edge less the channel's. By our own rule, the glass's valence edge passes over one filled level for every 20 anions, which in oxides usually puts it 0.2 to 0.7 eV under the highest, and with nitrogen can put it further. Its conduction edge passes over up to as many empty levels that are spread over fewer than ten atoms.", "run_times": ["r²SCAN and HSE06 on the channel's crystal in our DFT code (4 atoms): 11 s on 16 vCPUs (Intel Xeon).", "melt, quench and vibrations of the glass with PET-MAD, 6 runs (99 atoms): 992 to 2,217 s each on 4 vCPUs (AMD EPYC, Intel Xeon).", "r²SCAN relaxation of the glass in our DFT code, 6 runs (99 atoms): 224 to 645 s each on 16 vCPUs (AMD EPYC, Intel Xeon).", "levels of the glass in our DFT code, once with HSE06 and twice with dielectric-dependent PBE0, 6 runs (99 atoms): 274 to 378 s each on 16 vCPUs (AMD EPYC).", "melt and quench of the insulator on the channel with PET-MAD, 10 runs (281 atoms): 888 to 5,914 s each on 16 vCPUs (AMD EPYC, Intel Xeon).", "r²SCAN relaxation of the stack in our DFT code, 10 runs (371 atoms): 535 to 1,474 s each on 16 vCPUs (AMD EPYC, Intel Xeon)."]}